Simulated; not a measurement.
{"formula": "SrFe2O4", "space_group": "P2_1/m", "property": "a calculation that gave no result", "of": {"calculation": "magnetocrystalline anisotropy", "settings": {"functional": "r2SCAN", "self-consistent": false}}, "method": {"name": "magnetocrystalline anisotropy, for the crystal as relaxed in r²SCAN+U (U = 2.5 eV on Fe)", "program": "dft"}, "notes": ["The remaining notes are on the crystal's structure and ground state.", "In our tests on oxides, the gap in r²SCAN with a U missed measured ones by 0.5 eV on average, and was about as often too wide as too narrow.", "r²SCAN+U can choose the wrong magnetic order, or give one to a crystal that really has none."], "caution": "The crystal's structure or ground state is in some doubt; see the notes after the results.", "structure": {"cell": {"a": 5.912, "b": 4.011, "c": 7.548, "beta": 101.4}, "sites": [["Sr", "2e", 0.2292, 0.25, 0.4235], ["Fe", "2e", 0.3448, 0.25, 0.8668], ["Fe", "2e", 0.8429, 0.25, 0.8906], ["O", "2e", 0.0403, 0.25, 0.6948], ["O", "2e", 0.1454, 0.25, 0.0741], ["O", "2e", 0.5568, 0.25, 0.6919], ["O", "2e", 0.6402, 0.25, 0.0734]], "relaxed_in": "r²SCAN+U (U = 2.5 eV on Fe)", "starting_structure": "a calculated one from the Open Quantum Materials Database"}, "ground_state": {"method": "r²SCAN+U", "program": "dft", "energy_above_hull_meV_per_atom": 20, "magnetic_order": "antiferromagnetic"}, "notes_on_the_results": {"notes": ["The anisotropy is not settled, since spin–orbit coupling cants the spins or mixes the levels too strongly for second variation to hold. Second variation gives K = 0.298 MJ/m³, which isn't given as a value. Spin–orbit coupling is added to the collinear state by second variation. In r²SCAN the spin moments within atomic spheres are Fe1 ±3.85, Fe2 ±3.83, O1 ±0.26, O2 ±0.18, O3 ±0.28, O4 ±0.20 μB. This calculation leaves out the U, so its moments and gap differ from the ground state's. Without spin–orbit coupling, and on a rough k-mesh, the gap is about 1.1 eV. The finest k-mesh has 288 points, with 191 empty bands and a smearing of 0.05 eV.", "The remaining notes are on the crystal's structure and ground state.", "Another structure of this formula, a measured one (COD 1526519) in space group P2_1/c, lies 18 meV per atom below the crystal."]}, "run_times": {"this_calculation": ["r²SCAN single point with force-theorem magnetic anisotropy, 2 runs (28 atoms, 36 k-points, spin-polarised): 63 s and 18 min (288-point k-mesh for the non-self-consistent bands) on 16 vCPUs (AMD EPYC).", "pymatgen, Ewald sums of magnetic dipoles: 1 s on 4 vCPUs (Intel Xeon).", "Together these used 5.1 vCPU-hours."]}}